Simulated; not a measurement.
{"formula": "Sb2(SO4)3", "space_group": "R-3", "property": "orbital make-up of the electronic states", "method": {"name": "r²SCAN, with Löwdin's projections of the states", "program": "our DFT code", "known_error": "In our tests on 61 crystals, our DFT code and VASP agreed within 0.05 eV on a centre and 1 point on a share nine times in ten, but another choice of orbitals often changes a share by 10 to 60% of itself, and typically moves a centre by 0.1 eV, or by 0.3 for an early metal's d and 0.7 for a metal's p."}, "notes": ["Our DFT code projects the states on free atoms' orbitals, made orthogonal by Löwdin's method, and our own script averages over energy, so counts and shares are approximate.", "A shell's centre is the mean energy of the middle 80% of its filled states, over all its element's atoms, and its marks are the means around their 10% and 90% points. Its count includes its share of the bonds, so a formally empty shell has one too.", "What a shell has below the lowest energy that is counted, as in the 2s bands of N, O and F, is left out, so its count can be short.", "Energies are from the valence-band top, and states are counted down to −12 eV, or −17 for Sb 5s. A shell may have gaps between its marks, so its centre is a mean and needn't be a level. Weight in a distant band can pull a mark far out, and the centre too.", "The shares of the highest filled and the lowest empty state are means over any states that are degenerate with them. Those within 0.3 eV can differ, since a flatter band nearby can outweigh that state.", "The rest of the states lies in shells that aren't named, such as most elements' outer s, or in no orbital, as between the atoms.", "These states are calculated without spin–orbit coupling, which would split Sb 5p.", "The remaining notes are on the crystal's structure and ground state.", "The gap in r²SCAN is typically 20 to 30% too narrow, by our tests.", "With spin–orbit coupling a gap in r²SCAN is usually too narrow, so it needn't be nearer the real one than the gap without."], "caution": "The crystal's structure or ground state is in some doubt; see the notes after the results.", "structure": {"cell": {"a": 9.461, "c": 20.737}, "sites": [["Sb", "6c", 0, 0, 0.1295], ["Sb", "6c", 0, 0, 0.3618], ["S", "18f", -0.0092, 0.251, 0.7496], ["O", "18f", -0.0081, 0.8162, 0.187], ["O", "18f", 0.0109, 0.2496, 0.0857], ["O", "18f", 0.0355, 0.5137, 0.0687], ["O", "18f", 0.0713, 0.1968, 0.6996]], "relaxed_in": "r²SCAN", "starting_structure": "a calculated one from the Materials Project"}, "values": {"filled_shells": {"Sb 5s": {"electrons_per_atom": 1.7, "centre_eV": -5.68, "lower_mark_eV": -11.4, "upper_mark_eV": -0.3}, "Sb 5p": {"electrons_per_atom": 1.3, "centre_eV": -5.15, "lower_mark_eV": -9.6, "upper_mark_eV": -0.9}, "S 3p": {"electrons_per_atom": 1.2, "centre_eV": -6.4, "lower_mark_eV": -8.8, "upper_mark_eV": -3.3}, "O 2p": {"electrons_per_atom": 4.9, "centre_eV": -3.26, "lower_mark_eV": -7.9, "upper_mark_eV": -0.7}}, "shares_within_0.3_eV_of_the_valence_band_top_percent": {"O 2p": 77, "Sb 5s": 15, "Sb 5p": 5, "S 3p": 1, "the rest": 3}, "shares_within_0.3_eV_of_the_conduction_band_bottom_percent": {"Sb 5p": 63, "O 2p": 10, "S 3p": 4, "Sb 5s": 1, "the rest": 23}, "shares_of_the_highest_filled_state_percent": {"O 2p": 71, "Sb 5s": 19, "Sb 5p": 7, "S 3p": 1, "the rest": 3}, "shares_of_the_lowest_empty_state_percent": {"Sb 5p": 59, "O 2p": 11, "S 3p": 6, "Sb 5s": 4, "the rest": 21}}, "ground_state": {"method": "r²SCAN", "program": "our DFT code", "energy_above_hull_meV_per_atom": 21, "magnetic_order": "none"}, "notes_on_the_results": {"notes": ["The remaining notes are on the crystal's structure and ground state.", "The crystal's relaxation moved far from the starting structure.", "The crystal lies 21 meV per atom above another structure of this formula, one from OQMD in space group P2_1/c."]}, "run_times": {"this_property": ["Our DFT code, r²SCAN single point with density of states (34 atoms, 4×4×4 k-mesh, 8×8×8 k-mesh for the density of states): 59 s on 16 vCPUs (AMD EPYC)."]}}